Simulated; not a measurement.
{"material": "amorphous Be₀.₈Ti₀.₂O₁.₂ on monolayer MoS₂", "family": "amorphous insulators on monolayer channels", "design": {"channel": "MoS2", "host": "Be", "guest": "Ti", "share": 0.2, "nitrogen": 0}, "what": "one periodic stack of amorphous Be₀.₈Ti₀.₂O₁.₂ and monolayer MoS₂, with two interfaces", "formula": "Be56Mo12Ti14H8O88S24", "method": "A stack is periodic, with one perfect trigonal prismatic sheet of 12 formula units between the two faces of a film of the insulator. The film was melted and quenched alone by the learned potential PET-MAD, with every mass set to 25 u, and four hydrogens on each face, which extra anions balance (two H₂O in an oxide). Restraints kept it within 21 Å, the anions apart, and each hydrogen on an anion near its face. That potential, with D3's dispersion, laid the sheet on the film and set the stack's height. Then r²SCAN+rVV10 relaxed its atoms for up to about eight steps at Γ, and r²SCAN at one other k-point lined up the sheet and the film's middle by the potentials at their atoms. The insulator's edges are medians over 6 cells of the glass alone, which PET-MAD quenched and r²SCAN relaxed. They are from PBE0 with 1/ε∞ of exact exchange, in one snapshot of PET-MAD's zero-point and 300 K vibrations. The sheet is cut from the 2H crystal, as r²SCAN+rVV10 relaxes that. Its edges are the free sheet's in HSE06, each moved as spin–orbit coupling moves r²SCAN's. The code is our DFT code, but for the crystal, the spin–orbit shifts and the glass's ε∞, which are VASP's.", "check_against_measurements": {"summary": "This method failed its check, against 20 barriers for holes by photoemission on MoS₂ and WS₂ of one or more layers. A change of insulator was 1.31 eV off (root mean square), where 0.5 was allowed and predicting no change gives 1.28. The values were 1.0 eV off, and the worst, one each of TiO₂ and ZnO, 2.5 eV. Three changes of channel on silica were 0.95 eV off, against 0.57. Six conduction edges by internal photoemission were from 0.4 eV too low to 1.4 eV too high. These figures are from before hydrogen was tethered to the anions in the melt. The channel's gap, which the barrier for electrons subtracts, is unchecked, as are the density, the permittivity and the bonds.", "properties": {}}, "caveats": ["The barriers rest on the dipoles of the film's faces, which the potential and the assumed amount of hydrogen set, and the standard errors leave that out. The potential feels no long-range field, and nothing keeps a film unpolarised. So a stack's barriers are for the film's middle, between faces whose own can differ by 2 eV. An insulator that is grown on a sheet may meet it quite differently, and its screening of the sheet's gap isn't included.", "A stack has a gap if r²SCAN gives it over 0.3 eV at its one k-point. The others are averaged in, and the mean is unsound if they are the majority.", "By our own rule, a cell is partly crystallised if its cations' strongest Bragg peak is over half a perfect crystal's. Glassy ones have 0.15 to 0.4 of it, and some lie between.", "The hybrid's gaps of these glasses can miss those of real films by about 2 eV either way. Silica's is 9.9 eV against a measured 8.9 (Afanas'ev and Stesmans, 2000).", "The quick quench leaves defects in some films, such as molecules of water, or silicon with under four anions."], "this_stack": {"electron_barrier_ev": 2.111, "hole_barrier_ev": 1.923, "r2scan_gap_at_one_k_point_ev": 2.117}, "mean_of_all_stacks": {"electron_barrier_ev": 1.985, "hole_barrier_ev": 2.051, "percent_with_a_gap": 100.0}, "partly_crystallised": false, "strongest_bragg_peak_of_the_cations": 0.148, "closest_pair_across_without_hydrogen": {"atoms": "S–O", "angstrom": 2.88}, "hydrogens_on_no_anion": 0, "oxygens_with_two_or_more_hydrogens": 1, "quench_ps": 15.3, "structure_from_learned_potential": {"lattice_angstrom": [[11.0, 0.0, 0.0], [-5.5, 9.526, 0.0], [0.0, 0.0, 24.401]], "sites_fractional": [["Mo", 0.1807, 0.6559, 0.06], ["S", 0.8484, 0.3226, 0.9962], ["S", 0.8497, 0.3248, 0.1239], ["Mo", 0.3478, 0.9894, 0.06], ["S", 0.015, 0.6568, 0.9959], ["S", 0.015, 0.6564, 0.1238], ["Mo", 0.1807, 0.1558, 0.06], ["S", 0.8485, 0.8238, 0.997], ["S", 0.8491, 0.8223, 0.1246], ["Mo", 0.3475, 0.49, 0.0603], ["S", 0.0141, 0.1557, 0.9968], ["S", 0.0169, 0.1586, 0.1245], ["Mo", 0.5152, 0.8221, 0.0608], ["S", 0.1812, 0.4895, 0.9963], ["S", 0.1813, 0.4906, 0.1239], ["Mo", 0.5155, 0.3239, 0.0601], ["S", 0.1811, 0.9894, 0.9963], ["S", 0.1817, 0.99, 0.1236], ["Mo", 0.6822, 0.6566, 0.0604], ["S", 0.348, 0.3232, 0.9967], ["S", 0.347, 0.3229, 0.1232], ["Mo", 0.8507, 0.9898, 0.0618], ["S", 0.5149, 0.6556, 0.9973], ["S", 0.5146, 0.6558, 0.1243], ["Mo", 0.6829, 0.1569, 0.0608], ["S", 0.3487, 0.8225, 0.9965], ["S", 0.3472, 0.8228, 0.1239], ["Mo", 0.8494, 0.4904, 0.0597], ["S", 0.5156, 0.1568, 0.9969], ["S", 0.5147, 0.1568, 0.1241], ["Mo", 0.0148, 0.8226, 0.0602], ["S", 0.6822, 0.4905, 0.9962], ["S", 0.684, 0.4904, 0.1233], ["Mo", 0.0156, 0.3235, 0.0602], ["S", 0.6858, 0.9894, 0.9992], ["S", 0.6821, 0.99, 0.125], ["O", 0.5927, 0.5369, 0.7398], ["O", 0.7436, 0.7573, 0.3888], ["Be", 0.6511, 0.629, 0.7916], ["O", 0.5594, 0.8294, 0.4554], ["Be", 0.0472, 0.2728, 0.4354], ["Be", 0.5631, 0.155, 0.4404], ["O", 0.198, 0.3966, 0.4249], ["O", 0.7336, 0.789, 0.7879], ["O", 0.0457, 0.654, 0.6485], ["O", 0.1829, 0.9461, 0.5287], ["O", 0.4528, 0.0143, 0.4696], ["O", 0.6625, 0.0437, 0.6235], ["Be", 0.5107, 0.3752, 0.7504], ["O", 0.4138, 0.9544, 0.3172], ["Be", 0.8059, 0.1574, 0.3939], ["Be", 0.2629, 0.0031, 0.586], ["O", 0.1127, 0.4758, 0.6672], ["Be", 0.2928, 0.3357, 0.4482], ["O", 0.8126, 0.1187, 0.717], ["Be", 0.2865, 0.9483, 0.4696], ["O", 0.0015, 0.3289, 0.8402], ["Ti", 0.796, 0.8024, 0.6077], ["O", 0.572, 0.2216, 0.2947], ["O", 0.9077, 0.158, 0.3488], ["Be", 0.8671, 0.3756, 0.4193], ["Be", 0.1447, 0.605, 0.6223], ["Be", 0.9909, 0.5196, 0.6878], ["O", 0.5119, 0.8534, 0.5475], ["Be", 0.7289, 0.8739, 0.8362], ["O", 0.4979, 0.077, 0.8044], ["Be", 0.4696, 0.7366, 0.5046], ["Be", 0.3396, 0.0315, 0.7956], ["Be", 0.9839, 0.0793, 0.3705], ["O", 0.5192, 0.2248, 0.3947], ["O", 0.2915, 0.6775, 0.5967], ["O", 0.1061, 0.8987, 0.264], ["O", 0.9338, 0.5178, 0.7515], ["O", 0.2326, 0.3894, 0.5866], ["O", 0.6606, 0.5017, 0.4392], ["O", 0.6355, 0.6469, 0.5929], ["O", 0.6448, 0.0907, 0.3849], ["O", 0.5886, 0.8716, 0.7271], ["Be", 0.5235, 0.6412, 0.8726], ["Be", 0.5454, 0.9705, 0.3469], ["O", 0.3774, 0.958, 0.599], ["O", 0.1589, 0.9431, 0.6472], ["O", 0.7192, 0.3094, 0.4613], ["O", 0.9441, 0.7762, 0.5836], ["O", 0.2801, 0.0885, 0.8391], ["O", 0.8108, 0.3312, 0.356], ["O", 0.2998, 0.6318, 0.2765], ["O", 0.7781, 0.282, 0.7937], ["O", 0.5173, 0.0344, 0.6977], ["Be", 0.1359, 0.9961, 0.3188], ["O", 0.9967, 0.5241, 0.4093], ["O", 0.5643, 0.0021, 0.9031], ["Ti", 0.577, 0.7469, 0.3948], ["O", 0.6158, 0.478, 0.3436], ["Be", 0.943, 0.4783, 0.5422], ["O", 0.3648, 0.1429, 0.6857], ["O", 0.0396, 0.4323, 0.3028], ["Be", 0.2217, 0.2456, 0.5582], ["Be", 0.3007, 0.687, 0.8499], ["Be", 0.5145, 0.0485, 0.63], ["O", 0.4316, 0.5714, 0.396], ["O", 0.4707, 0.3953, 0.6408], ["O", 0.6058, 0.5716, 0.8509], ["Be", 0.0474, 0.7877, 0.6319], ["Be", 0.9134, 0.8198, 0.3881], ["O", 0.2678, 0.6688, 0.3966], ["Be", 0.2328, 0.1296, 0.6527], ["Be", 0.7481, 0.4637, 0.4749], ["O", 0.3964, 0.83, 0.8266], ["O", 0.9639, 0.8557, 0.4592], ["O", 0.3715, 0.3233, 0.3985], ["Be", 0.6413, 0.2263, 0.3544], ["Be", 0.3008, 0.5648, 0.4342], ["Ti", 0.9861, 0.153, 0.6846], ["O", 0.0462, 0.179, 0.7607], ["Be", 0.135, 0.656, 0.4253], ["O", 0.817, 0.5028, 0.8581], ["Ti", 0.201, 0.4365, 0.8332], ["Ti", 0.4115, 0.8617, 0.7488], ["O", 0.6959, 0.0786, 0.513], ["Be", 0.9387, 0.0754, 0.5854], ["O", 0.0631, 0.1149, 0.5476], ["Ti", 0.8826, 0.1762, 0.7925], ["Be", 0.3847, 0.8272, 0.5829], ["Be", 0.6034, 0.239, 0.8015], ["Be", 0.3158, 0.3944, 0.6414], ["Be", 0.6558, 0.4628, 0.8572], ["Be", 0.3244, 0.4214, 0.3699], ["Be", 0.1921, 0.4795, 0.2913], ["Ti", 0.5569, 0.5774, 0.6647], ["O", 0.6263, 0.8004, 0.8844], ["O", 0.8928, 0.565, 0.5081], ["O", 0.1424, 0.5831, 0.8415], ["Ti", 0.1257, 0.0668, 0.4815], ["Be", 0.5424, 0.384, 0.4], ["Ti", 0.6413, 0.4137, 0.2803], ["O", 0.2492, 0.0484, 0.4333], ["Be", 0.7825, 0.2318, 0.4978], ["O", 0.6077, 0.3057, 0.7379], ["Ti", 0.94, 0.4738, 0.8229], ["Be", 0.5519, 0.9606, 0.4908], ["O", 0.3017, 0.1696, 0.593], ["Be", 0.4162, 0.0945, 0.3071], ["O", 0.9003, 0.2574, 0.4445], ["Ti", 0.0141, 0.7682, 0.5068], ["O", 0.381, 0.545, 0.6727], ["Be", 0.2672, 0.9808, 0.6943], ["O", 0.0014, 0.958, 0.3504], ["Be", 0.4487, 0.25, 0.6246], ["Be", 0.4929, 0.9785, 0.8489], ["O", 0.8932, 0.6684, 0.3682], ["O", 0.2699, 0.316, 0.8641], ["O", 0.3564, 0.2952, 0.769], ["O", 0.8005, 0.0331, 0.8344], ["O", 0.1974, 0.2495, 0.6771], ["O", 0.2297, 0.442, 0.7618], ["O", 0.2988, 0.6981, 0.7253], ["O", 0.7929, 0.9411, 0.568], ["O", 0.0423, 0.1302, 0.4293], ["O", 0.8357, 0.3728, 0.6737], ["Ti", 0.7688, 0.2478, 0.619], ["Ti", 0.3145, 0.75, 0.3264], ["O", 0.5429, 0.316, 0.8397], ["Be", 0.3441, 0.1626, 0.3882], ["O", 0.5149, 0.4316, 0.2371], ["O", 0.128, 0.7185, 0.316], ["O", 0.3645, 0.5934, 0.8659], ["O", 0.9496, 0.2246, 0.6164], ["O", 0.578, 0.2196, 0.6276], ["Be", 0.52, 0.1802, 0.6971], ["Be", 0.3726, 0.2625, 0.8306], ["Be", 0.6938, 0.8207, 0.732], ["O", 0.532, 0.8273, 0.3395], ["O", 0.7284, 0.7637, 0.6803], ["O", 0.2896, 0.1048, 0.3269], ["O", 0.2751, 0.2548, 0.4981], ["Ti", 0.9581, 0.5622, 0.3326], ["O", 0.9485, 0.0023, 0.6494], ["O", 0.3351, 0.5977, 0.498], ["O", 0.0783, 0.4903, 0.5639], ["Be", 0.6712, 0.9774, 0.5631], ["O", 0.1629, 0.7715, 0.4662], ["Be", 0.6528, 0.0131, 0.6938], ["Be", 0.087, 0.3815, 0.6084], ["O", 0.8209, 0.3281, 0.5537], ["O", 0.2695, 0.9224, 0.7501], ["Be", 0.926, 0.2996, 0.3268], ["Be", 0.2225, 0.2887, 0.744], ["Be", 0.2524, 0.5503, 0.5544], ["O", 0.8299, 0.5131, 0.2731], ["Be", 0.7299, 0.5999, 0.3865], ["Be", 0.7797, 0.3704, 0.7355], ["O", 0.2614, 0.3895, 0.31], ["Be", 0.2541, 0.5451, 0.706], ["H", 0.1148, 0.8161, 0.2807], ["H", 0.011, 0.8566, 0.2506], ["H", 0.5096, 0.4306, 0.1977], ["H", 0.3323, 0.3946, 0.2849], ["H", 0.642, 0.0902, 0.9088], ["H", 0.5985, 0.8671, 0.8989], ["H", 0.2722, 0.3112, 0.9036], ["H", 0.1818, 0.0568, 0.8367]]}, "structure_after_r2scan": {"lattice_angstrom": [[11.0, 0.0, 0.0], [-5.5, 9.526, 0.0], [0.0, 0.0, 24.401]], "sites_fractional": [["Mo", 0.1937, 0.631, 0.0631], ["S", 0.8595, 0.2967, 0.9992], ["S", 0.8606, 0.2984, 0.1276], ["Mo", 0.3604, 0.9644, 0.0631], ["S", 0.0272, 0.6309, 0.9989], ["S", 0.0273, 0.6307, 0.1273], ["Mo", 0.193, 0.1302, 0.063], ["S", 0.86, 0.7976, 0.9996], ["S", 0.861, 0.7967, 0.1279], ["Mo", 0.3591, 0.4633, 0.0635], ["S", 0.0257, 0.1298, 0.9994], ["S", 0.0278, 0.1313, 0.1277], ["Mo", 0.5268, 0.7979, 0.0634], ["S", 0.1927, 0.4633, 0.9992], ["S", 0.1929, 0.4641, 0.1274], ["Mo", 0.5267, 0.2981, 0.064], ["S", 0.1934, 0.9637, 0.9989], ["S", 0.1939, 0.9641, 0.1269], ["Mo", 0.6939, 0.6307, 0.0636], ["S", 0.3601, 0.2974, 0.9994], ["S", 0.3581, 0.296, 0.1273], ["Mo", 0.8607, 0.9638, 0.0644], ["S", 0.5264, 0.6298, 0.9997], ["S", 0.5263, 0.6308, 0.1271], ["Mo", 0.6934, 0.1313, 0.064], ["S", 0.3606, 0.7977, 0.9989], ["S", 0.3599, 0.7978, 0.1273], ["Mo", 0.8607, 0.4643, 0.063], ["S", 0.5272, 0.1331, 0.0002], ["S", 0.526, 0.1307, 0.1279], ["Mo", 0.027, 0.7971, 0.0632], ["S", 0.6931, 0.4641, 0.9993], ["S", 0.6951, 0.4642, 0.1273], ["Mo", 0.0264, 0.2971, 0.0634], ["S", 0.696, 0.9651, 0.0011], ["S", 0.6931, 0.9641, 0.1281], ["O", 0.5911, 0.5407, 0.7399], ["O", 0.7387, 0.7656, 0.3886], ["Be", 0.6509, 0.6326, 0.7918], ["O", 0.5502, 0.8385, 0.4519], ["Be", 0.0421, 0.279, 0.4338], ["Be", 0.5533, 0.1771, 0.446], ["O", 0.1938, 0.4021, 0.4232], ["O", 0.7316, 0.7928, 0.788], ["O", 0.0423, 0.6578, 0.6478], ["O", 0.1807, 0.9529, 0.5278], ["O", 0.4515, 0.0288, 0.4705], ["O", 0.6597, 0.0478, 0.6225], ["Be", 0.5093, 0.3793, 0.7509], ["O", 0.4091, 0.9575, 0.3112], ["Be", 0.8016, 0.1605, 0.3902], ["Be", 0.2608, 0.009, 0.5853], ["O", 0.1106, 0.4799, 0.6668], ["Be", 0.2904, 0.3423, 0.4471], ["O", 0.8106, 0.1232, 0.7161], ["Be", 0.2832, 0.9567, 0.4692], ["O", 0.0007, 0.3324, 0.8397], ["Ti", 0.7934, 0.8068, 0.6075], ["O", 0.5653, 0.2291, 0.293], ["O", 0.9118, 0.17, 0.3469], ["Be", 0.8635, 0.3819, 0.4172], ["Be", 0.1426, 0.6099, 0.6221], ["Be", 0.9884, 0.5233, 0.6873], ["O", 0.509, 0.8589, 0.5456], ["Be", 0.7278, 0.8762, 0.837], ["O", 0.4998, 0.0795, 0.8059], ["Be", 0.4645, 0.7444, 0.5016], ["Be", 0.3403, 0.0326, 0.7981], ["Be", 0.9833, 0.0878, 0.3696], ["O", 0.5166, 0.2318, 0.3937], ["O", 0.288, 0.6841, 0.5954], ["O", 0.0963, 0.9038, 0.2622], ["O", 0.9344, 0.5212, 0.7511], ["O", 0.231, 0.3935, 0.586], ["O", 0.6573, 0.5079, 0.4381], ["O", 0.632, 0.6523, 0.5928], ["O", 0.6453, 0.092, 0.3749], ["O", 0.5882, 0.8753, 0.7263], ["Be", 0.5242, 0.643, 0.8735], ["Be", 0.5434, 0.9727, 0.3388], ["O", 0.3761, 0.9646, 0.598], ["O", 0.1572, 0.9479, 0.6477], ["O", 0.7111, 0.3135, 0.4622], ["O", 0.9431, 0.7823, 0.5831], ["O", 0.2814, 0.0917, 0.841], ["O", 0.8061, 0.3394, 0.3543], ["O", 0.2932, 0.6357, 0.273], ["O", 0.7774, 0.2858, 0.7932], ["O", 0.5169, 0.0396, 0.6977], ["Be", 0.1317, 0.0005, 0.3176], ["O", 0.9919, 0.5309, 0.4077], ["O", 0.5639, 0.998, 0.905], ["Ti", 0.5702, 0.7538, 0.392], ["O", 0.6123, 0.4874, 0.3423], ["Be", 0.9404, 0.4834, 0.5418], ["O", 0.3633, 0.1479, 0.6859], ["O", 0.0332, 0.4408, 0.3001], ["Be", 0.2205, 0.2517, 0.5574], ["Be", 0.302, 0.6894, 0.85], ["Be", 0.5128, 0.0542, 0.6296], ["O", 0.4268, 0.5768, 0.3942], ["O", 0.4698, 0.4009, 0.64], ["O", 0.6063, 0.5738, 0.851], ["Be", 0.0454, 0.7933, 0.632], ["Be", 0.9081, 0.8266, 0.3869], ["O", 0.2627, 0.6742, 0.3936], ["Be", 0.2322, 0.136, 0.6528], ["Be", 0.7445, 0.4706, 0.4746], ["O", 0.3963, 0.8329, 0.8268], ["O", 0.9609, 0.8629, 0.4594], ["O", 0.3669, 0.3285, 0.3965], ["Be", 0.6361, 0.2277, 0.3526], ["Be", 0.2967, 0.5714, 0.4318], ["Ti", 0.9848, 0.1593, 0.6842], ["O", 0.044, 0.1839, 0.7603], ["Be", 0.1314, 0.6632, 0.423], ["O", 0.8174, 0.505, 0.8583], ["Ti", 0.2004, 0.4395, 0.8333], ["Ti", 0.4121, 0.8663, 0.7487], ["O", 0.6949, 0.0835, 0.5116], ["Be", 0.9367, 0.0804, 0.5853], ["O", 0.061, 0.1204, 0.5469], ["Ti", 0.88, 0.1792, 0.7921], ["Be", 0.3826, 0.8337, 0.5817], ["Be", 0.6032, 0.2421, 0.8021], ["Be", 0.3155, 0.4004, 0.6406], ["Be", 0.6564, 0.4652, 0.8575], ["Be", 0.3179, 0.4262, 0.3685], ["Be", 0.1848, 0.4846, 0.289], ["Ti", 0.5557, 0.5822, 0.6648], ["O", 0.628, 0.8014, 0.8859], ["O", 0.8904, 0.5702, 0.5072], ["O", 0.1432, 0.5857, 0.8419], ["Ti", 0.1212, 0.0726, 0.4809], ["Be", 0.5394, 0.392, 0.3977], ["Ti", 0.6345, 0.4203, 0.2786], ["O", 0.2454, 0.0551, 0.4321], ["Be", 0.7795, 0.2366, 0.4966], ["O", 0.6063, 0.3096, 0.7383], ["Ti", 0.9408, 0.4772, 0.8226], ["Be", 0.5496, 0.9705, 0.4887], ["O", 0.3, 0.1749, 0.5926], ["Be", 0.4114, 0.0984, 0.3039], ["O", 0.8941, 0.2632, 0.4423], ["Ti", 0.0118, 0.7736, 0.506], ["O", 0.3796, 0.5502, 0.6724], ["Be", 0.2642, 0.9865, 0.6956], ["O", 0.9985, 0.9648, 0.3497], ["Be", 0.4475, 0.2553, 0.6242], ["Be", 0.496, 0.9801, 0.8502], ["O", 0.888, 0.6763, 0.367], ["O", 0.2694, 0.3193, 0.8653], ["O", 0.3549, 0.2993, 0.7698], ["O", 0.7949, 0.0353, 0.834], ["O", 0.1968, 0.2551, 0.6771], ["O", 0.2286, 0.4464, 0.7616], ["O", 0.2973, 0.703, 0.7249], ["O", 0.7904, 0.9459, 0.5677], ["O", 0.0371, 0.136, 0.429], ["O", 0.8327, 0.376, 0.6734], ["Ti", 0.7663, 0.2514, 0.6184], ["Ti", 0.3072, 0.7543, 0.3229], ["O", 0.5425, 0.3184, 0.8402], ["Be", 0.3399, 0.1678, 0.3867], ["O", 0.5134, 0.4437, 0.2335], ["O", 0.1212, 0.7233, 0.3146], ["O", 0.3652, 0.5963, 0.8666], ["O", 0.948, 0.2289, 0.6156], ["O", 0.5758, 0.2242, 0.6273], ["Be", 0.518, 0.1846, 0.6976], ["Be", 0.3723, 0.2659, 0.8315], ["Be", 0.6942, 0.8251, 0.732], ["O", 0.5259, 0.8269, 0.3341], ["O", 0.7288, 0.7671, 0.6803], ["O", 0.2857, 0.1082, 0.3254], ["O", 0.2731, 0.2612, 0.497], ["Ti", 0.9507, 0.5675, 0.3315], ["O", 0.9471, 0.0084, 0.6489], ["O", 0.3298, 0.6049, 0.4957], ["O", 0.0756, 0.4938, 0.5631], ["Be", 0.6687, 0.9816, 0.5615], ["O", 0.1606, 0.7791, 0.4642], ["Be", 0.6507, 0.0166, 0.6931], ["Be", 0.0859, 0.3854, 0.6072], ["O", 0.819, 0.3328, 0.553], ["O", 0.2709, 0.9289, 0.751], ["Be", 0.9216, 0.3074, 0.3245], ["Be", 0.2219, 0.2928, 0.744], ["Be", 0.2485, 0.5587, 0.5523], ["O", 0.8218, 0.5198, 0.272], ["Be", 0.725, 0.6079, 0.3857], ["Be", 0.7784, 0.3732, 0.7356], ["O", 0.2532, 0.3944, 0.3087], ["Be", 0.2524, 0.5496, 0.706], ["H", 0.1064, 0.8217, 0.277], ["H", 0.9986, 0.8622, 0.252], ["H", 0.5261, 0.5283, 0.2163], ["H", 0.3216, 0.3953, 0.2832], ["H", 0.6491, 0.086, 0.91], ["H", 0.5987, 0.8675, 0.9002], ["H", 0.2731, 0.3146, 0.9048], ["H", 0.1825, 0.0591, 0.8391]]}, "definitions": "The barrier for holes is the channel's valence edge less the insulator's, and that for electrons is the insulator's conduction edge less the channel's. By our own rule, the glass's valence edge passes over one filled level for every 20 anions, which in oxides usually puts it 0.2 to 0.7 eV under the highest, and with nitrogen can put it further. Its conduction edge passes over up to as many empty levels that are spread over fewer than ten atoms.", "run_times": ["r²SCAN and HSE06 on the channel in our DFT code, 2 runs (3 to 12 atoms): 8 to 30 s each on 16 vCPUs (AMD EPYC, Intel Xeon).", "melt, quench and vibrations of the glass with PET-MAD, 6 runs (132 atoms): 2,782 to 10,249 s each on 4 vCPUs (AMD EPYC).", "r²SCAN relaxation of the glass in our DFT code, 6 runs (132 atoms): 163 to 365 s each on 16 vCPUs (AMD EPYC, Intel Xeon).", "levels of the glass in our DFT code, once with HSE06 and twice with dielectric-dependent PBE0, 6 runs (132 atoms): 193 to 381 s each on 16 vCPUs (AMD EPYC).", "melt and quench of the film with PET-MAD, 16 runs (166 atoms): 1,348 to 3,224 s each on 4 vCPUs (AMD EPYC, Intel Xeon).", "relaxation of the sheet on the film with PET-MAD and D3, 16 runs (202 atoms): 436 to 1,002 s each on 4 vCPUs (AMD EPYC, Intel Xeon).", "r²SCAN+rVV10 relaxation of the stack in our DFT code, 16 runs (202 atoms): 57 to 118 s each on 16 vCPUs (AMD EPYC, Intel Xeon)."]}